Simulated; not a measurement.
{"material": "amorphous SiO₂/largely crystalline HfO₂ with an oxide layer of 50% Gd and 50% Sc, at 3.6×10¹⁴ cations/cm²", "family": "thinner and thicker dipole layers between amorphous silica and largely crystalline hafnia", "design": {"dopant": "Gd", "codopant": "Sc", "share": 50, "cations": 4}, "added_cations_1e14_per_cm2": {"Gd": 1.81, "Sc": 1.81}, "method": "Learned potentials made this structure. NEP89 quenched the two films, and PET-MAD relaxed them, and then, with every mass set to 25 u, melted the middle of the stack at 5000 K, held it at 3200 K for 4.5 ps, cooled it to 1400 K in 9 ps and then to 100 K, and relaxed it. r²SCAN in VASP at 420 eV (PAW, Γ point, dipole correction) then relaxed it for up to 12 steps, towards 0.12 eV/Å. Atoms tagged 0 stayed where the potentials put them, and those tagged 2 moved as one body. A threshold shift is the vacuum step of a blank, which is the same stack with a layer of HfO₂, less this stack's. The learned potential is poor for open 4f shells, so it melted Y in place of Gd, and only the DFT relaxation tells the two apart. There Gd is trivalent, with its 4f electrons held in the core, so their levels are left out of the gap. Our DFT code has no PAW file of Eu, Gd or Yb with 4f in the core, so VASP calculated these cells. The undoped ones are our DFT code's. The blank's layer has as many cations as this one. What HSE06 adds to the blank is taken from a blank with eight. No cell was tested for whether bonds still join the silica to the hafnia.", "check_against_measurements": "At this dose the method failed its check. With La, Al and Y, mean shifts from the blank were 0.165 V off, where predicting no shift gives 0.166, though the three came out in the measured order. From the stack with no layer, which wasn't the check's zero, they were 0.05 V off. The measured values were interpolated or scaled from other doses, and the other elements and quantities are unchecked at this one. Measured with Gd alone, in other stacks: about −0.35 V from a cap of unknown dose, though +0.11 V without the gate's silicon overlayer (Caraveo-Frescas et al., Applied Physics Letters, 2012). Measured with Sc alone, in other stacks: −0.05 V for a whole film of its oxide, with fixed charge taken out (Adachi et al., ECS Transactions 11(4), 157, 2007).", "limits": "There is no silicon channel, gate metal or fixed charge, and the layer was put at the interface by hand. The potentials have no explicit long-range electrostatics. PET-MAD's energies favour large dipoles more than r²SCAN's do, so it probably exaggerates differences between layers. The slab's free faces can set its gap. The melt's height is fixed by an assumed volume for each oxide, which the added thickness mostly repeats.", "note": "This is one small glass. Its step scatters from glass to glass by 0.6 to 1.2 V, depending on the layer, so only the mean of many is a prediction. A state's shares are of its weight inside VASP's PAW spheres, and another division would give other shares.", "zero_of_the_shifts": "The blank only adds HfO₂ to HfO₂, which should shift nothing, yet its vacuum step lies 0.21 ± 0.05 V from that of the stack with no layer, for an unknown cause. So the zero of these shifts is unsure by about that much, and those from the blank were mostly more negative than the measured ones. This layer's mean shift is negative from the blank and positive from the stack with no layer, so the calculation doesn't show which way it moves a threshold.", "threshold_shift_of_all_cells_V": {"mean": -0.132, "standard_error": 0.083, "cells": 128, "mean_from_the_stack_with_no_layer": 0.081}, "r2SCAN": {"vacuum_step_hafnia_less_silica_eV": -0.743, "slab_gap_eV": 4.266, "highest_filled_state_shares": {"Si": 0.0, "O": 0.93, "Hf": 0.04, "Gd": 0.03, "Sc": 0.0}, "lowest_empty_state_shares": {"Si": 0.0, "O": 0.13, "Hf": 0.86, "Gd": 0.0, "Sc": 0.0}, "threshold_shift_V": -0.517, "largest_force_left_eV_per_angstrom": 0.125, "dopants": {"Gd": {"effective_coordination_number": 4.33, "oxygen_bond_angstrom": 2.264, "share_of_its_oxygens_on_Si": 0.56, "share_of_its_oxygens_on_Hf": 0.56}, "Sc": {"effective_coordination_number": 4.19, "oxygen_bond_angstrom": 2.038, "share_of_its_oxygens_on_Si": 0.56, "share_of_its_oxygens_on_Hf": 0.78}}, "Si_O_Si_bridges": 40, "oxygens_on_one_Si": 16, "O_O_bonds": 0}, "structure_from_the_learned_potentials": {"cell_angstrom": [10.5, 10.5, 28.0], "elements": "Si O Si O O O O O O Si O O O O Si Si O Si O Si O O O O Si O Si Si O O Si O O Si Si Si O O O Si O Si O O O Si Si Si Si O O O O O O O O O O O Si Si O O Si O O Si O O O O O O O Hf Hf O O Hf O O O Hf O O Hf O Hf O O Hf O Hf O O Hf Hf O O Hf O O Hf O O O O Hf Hf Hf O O O O O Hf O Hf O O O O O O O O Hf Hf O O O Hf Hf Hf O O O O O O Hf Hf O O O Gd Sc O O O O Gd Sc", "tags": "0001010000110101000111100111100111110110010100100001100100011101111000111121211111212121212121111122121121212222111221222221121112212212122212221111111111", "positions_angstrom": [[9.522, 5.212, 6.51], [1.116, 10.161, 7.721], [8.882, 2.516, 6.504], [2.144, 9.189, 11.405], [2.77, 6.05, 5.678], [9.024, 10.0, 16.335], [8.828, 3.955, 5.727], [6.67, 3.954, 9.076], [2.35, 8.626, 5.796], [1.227, 9.735, 6.131], [1.188, 9.496, 15.425], [0.293, 5.088, 11.855], [7.623, 1.512, 6.237], [4.313, 8.521, 9.994], [9.323, 7.994, 6.45], [3.44, 4.512, 9.23], [2.025, 3.406, 5.416], [4.542, 7.228, 8.961], [2.175, 1.933, 7.466], [3.433, 9.742, 10.639], [0.487, 9.07, 17.87], [2.083, 4.583, 10.061], [2.663, 3.892, 12.482], [5.944, 7.46, 8.142], [6.15, 8.318, 6.762], [2.538, 1.026, 13.516], [5.929, 7.127, 15.295], [9.986, 7.859, 9.553], [2.897, 0.432, 9.608], [8.635, 5.38, 7.878], [1.447, 2.0, 6.009], [4.217, 10.474, 11.916], [6.108, 2.082, 11.055], [7.548, 1.585, 11.912], [9.327, 5.439, 11.235], [1.898, 4.985, 11.639], [1.71, 0.561, 5.288], [4.272, 3.173, 9.722], [4.37, 6.644, 15.413], [3.375, 7.465, 6.246], [9.518, 6.581, 5.668], [0.166, 9.987, 16.568], [7.717, 8.217, 6.342], [4.425, 5.766, 9.595], [3.365, 7.484, 7.872], [2.111, 4.739, 6.392], [3.611, 10.257, 13.507], [8.258, 4.146, 8.853], [6.875, 0.624, 7.403], [3.033, 4.495, 7.687], [9.944, 7.774, 7.956], [7.316, 0.367, 12.916], [9.079, 6.742, 10.29], [5.924, 9.937, 6.855], [8.842, 2.826, 8.102], [0.194, 1.172, 9.335], [4.935, 7.755, 5.791], [0.576, 4.932, 6.89], [10.242, 9.147, 5.762], [7.94, 2.908, 12.729], [9.231, 0.339, 9.484], [5.818, 2.651, 9.535], [5.98, 1.523, 8.395], [9.581, 9.353, 10.02], [1.452, 7.74, 11.531], [8.925, 4.192, 10.301], [8.459, 1.188, 10.618], [1.67, 0.915, 8.619], [10.326, 1.927, 6.132], [8.086, 10.448, 8.248], [2.46, 6.505, 11.891], [0.992, 7.479, 9.983], [3.272, 1.259, 16.694], [8.391, 8.674, 18.692], [1.453, 4.668, 22.707], [2.5, 7.764, 15.365], [8.458, 6.113, 21.177], [6.65, 0.609, 16.33], [5.97, 8.732, 15.308], [10.063, 7.49, 18.604], [4.326, 3.713, 17.756], [9.668, 3.685, 17.344], [6.701, 2.277, 20.701], [1.046, 4.836, 16.725], [1.446, 2.224, 22.644], [5.315, 3.59, 13.808], [3.202, 3.52, 22.284], [1.372, 6.575, 19.124], [6.703, 3.527, 22.288], [5.991, 9.202, 18.036], [4.956, 9.919, 22.704], [3.154, 7.307, 18.509], [10.2, 7.52, 20.686], [3.339, 2.261, 18.538], [8.686, 1.182, 18.956], [1.537, 1.117, 19.117], [9.718, 6.803, 13.944], [4.798, 10.37, 16.709], [6.706, 10.247, 20.89], [8.459, 9.925, 22.702], [7.712, 10.396, 17.847], [3.206, 4.991, 20.892], [4.652, 0.295, 14.607], [6.706, 7.446, 18.605], [10.202, 10.246, 20.88], [6.778, 6.661, 16.702], [3.201, 2.27, 20.696], [0.202, 7.792, 12.513], [4.956, 0.862, 21.182], [10.206, 8.774, 22.27], [1.454, 0.858, 21.169], [10.195, 2.274, 20.69], [1.056, 6.49, 14.889], [1.527, 3.589, 18.258], [6.805, 4.078, 15.936], [8.454, 2.232, 22.653], [4.956, 6.11, 21.18], [8.98, 5.099, 15.001], [3.207, 8.772, 22.274], [6.716, 7.525, 20.695], [3.209, 7.518, 20.691], [3.208, 10.243, 20.883], [4.95, 4.671, 22.712], [10.04, 6.299, 17.022], [4.911, 6.52, 19.0], [1.455, 7.477, 22.639], [4.772, 0.873, 18.787], [10.48, 2.215, 18.547], [7.255, 4.39, 13.924], [8.466, 7.481, 22.652], [6.705, 4.998, 20.898], [8.307, 6.096, 18.929], [8.454, 0.866, 21.175], [1.455, 6.105, 21.173], [8.286, 5.044, 16.88], [4.949, 2.228, 22.657], [8.479, 5.677, 12.575], [4.961, 7.478, 22.65], [8.455, 4.675, 22.708], [10.205, 4.992, 20.888], [2.581, 6.122, 16.986], [6.711, 8.775, 22.28], [10.201, 3.521, 22.28], [1.457, 9.919, 22.694], [3.204, 8.734, 13.797], [8.621, 8.267, 14.416], [4.447, 4.366, 15.792], [1.903, 1.623, 15.36], [2.075, 3.607, 15.495], [0.395, 1.128, 16.719], [3.404, 8.718, 17.09], [6.496, 6.253, 14.093], [4.158, 2.446, 12.47], [7.506, 9.882, 14.636]]}, "structure_after_r2SCAN": {"cell_angstrom": [10.5, 10.5, 28.0], "elements": "Si O Si O O O O O O Si O O O O Si Si O Si O Si O O O O Si O Si Si O O Si O O Si Si Si O O O Si O Si O O O Si Si Si Si O O O O O O O O O O O Si Si O O Si O O Si O O O O O O O Hf Hf O O Hf O O O Hf O O Hf O Hf O O Hf O Hf O O Hf Hf O O Hf O O Hf O O O O Hf Hf Hf O O O O O Hf O Hf O O O O O O O O Hf Hf O O O Hf Hf Hf O O O O O O Hf Hf O O O Gd Sc O O O O Gd Sc", "tags": "0001010000110101000111100111100111110110010100100001100100011101111000111121211111212121212121111122121121212222111221222221121112212212122212221111111111", "positions_angstrom": [[9.522, 5.212, 6.51], [1.116, 10.161, 7.721], [8.882, 2.516, 6.504], [2.12, 9.189, 11.383], [2.77, 6.05, 5.678], [8.911, 10.067, 16.282], [8.828, 3.955, 5.727], [6.67, 3.954, 9.076], [2.35, 8.626, 5.796], [1.227, 9.735, 6.131], [1.075, 9.512, 15.373], [0.258, 5.105, 11.85], [7.623, 1.512, 6.237], [4.308, 8.521, 9.985], [9.323, 7.994, 6.45], [3.423, 4.518, 9.234], [2.025, 3.406, 5.416], [4.542, 7.228, 8.961], [2.175, 1.933, 7.466], [3.422, 9.736, 10.63], [0.368, 9.132, 17.814], [2.076, 4.584, 10.08], [2.611, 3.904, 12.52], [5.944, 7.46, 8.142], [6.15, 8.318, 6.762], [2.491, 1.035, 13.464], [5.838, 7.166, 15.237], [9.969, 7.867, 9.554], [2.897, 0.434, 9.602], [8.635, 5.38, 7.878], [1.447, 2.0, 6.009], [4.204, 10.46, 11.901], [6.11, 2.104, 11.036], [7.541, 1.619, 11.893], [9.294, 5.46, 11.235], [1.866, 4.994, 11.658], [1.71, 0.561, 5.288], [4.26, 3.173, 9.705], [4.273, 6.702, 15.356], [3.375, 7.465, 6.246], [9.518, 6.581, 5.668], [0.054, 10.039, 16.504], [7.717, 8.217, 6.342], [4.415, 5.766, 9.593], [3.365, 7.484, 7.872], [2.111, 4.739, 6.392], [3.571, 10.274, 13.483], [8.258, 4.146, 8.853], [6.875, 0.624, 7.403], [3.033, 4.495, 7.687], [9.944, 7.774, 7.956], [7.279, 0.392, 12.872], [9.046, 6.761, 10.288], [5.924, 9.937, 6.855], [8.842, 2.826, 8.102], [0.194, 1.177, 9.327], [4.935, 7.755, 5.791], [0.576, 4.932, 6.89], [10.242, 9.147, 5.762], [7.934, 2.936, 12.723], [9.229, 0.348, 9.484], [5.807, 2.659, 9.521], [5.98, 1.523, 8.395], [9.58, 9.364, 10.015], [1.42, 7.748, 11.539], [8.914, 4.206, 10.302], [8.462, 1.216, 10.607], [1.67, 0.915, 8.619], [10.326, 1.927, 6.132], [8.086, 10.448, 8.248], [2.429, 6.514, 11.905], [0.968, 7.467, 9.991], [3.173, 1.337, 16.601], [8.28, 8.713, 18.594], [1.346, 4.728, 22.611], [2.407, 7.802, 15.335], [8.352, 6.174, 21.081], [6.54, 0.656, 16.297], [5.882, 8.767, 15.253], [9.958, 7.549, 18.53], [4.235, 3.768, 17.736], [9.582, 3.75, 17.291], [6.594, 2.338, 20.605], [0.938, 4.897, 16.666], [1.34, 2.285, 22.549], [5.292, 3.615, 13.766], [3.095, 3.581, 22.188], [1.261, 6.627, 19.035], [6.596, 3.588, 22.192], [5.88, 9.25, 17.972], [4.849, 9.979, 22.608], [3.053, 7.346, 18.439], [10.093, 7.58, 20.59], [3.217, 2.313, 18.457], [8.6, 1.216, 18.877], [1.427, 1.169, 19.032], [9.644, 6.837, 13.941], [4.693, 10.434, 16.678], [6.599, 10.308, 20.795], [8.352, 9.986, 22.606], [7.599, 10.442, 17.8], [3.099, 5.052, 20.796], [4.615, 0.344, 14.561], [6.6, 7.504, 18.527], [10.096, 10.307, 20.784], [6.682, 6.704, 16.644], [3.094, 2.331, 20.6], [0.164, 7.801, 12.515], [4.85, 0.922, 21.086], [10.099, 8.834, 22.174], [1.347, 0.919, 21.073], [10.088, 2.334, 20.594], [0.975, 6.502, 14.868], [1.432, 3.625, 18.181], [6.748, 4.119, 15.901], [8.348, 2.292, 22.557], [4.85, 6.17, 21.084], [8.904, 5.138, 14.971], [3.101, 8.833, 22.178], [6.61, 7.586, 20.599], [3.103, 7.579, 20.595], [3.101, 10.304, 20.787], [4.843, 4.731, 22.616], [9.936, 6.365, 16.95], [4.81, 6.587, 18.921], [1.349, 7.538, 22.543], [4.649, 0.917, 18.703], [10.381, 2.268, 18.466], [7.196, 4.426, 13.905], [8.359, 7.542, 22.556], [6.598, 5.058, 20.802], [8.209, 6.157, 18.856], [8.347, 0.926, 21.079], [1.348, 6.165, 21.077], [8.2, 5.1, 16.847], [4.842, 2.288, 22.562], [8.428, 5.706, 12.562], [4.854, 7.538, 22.554], [8.348, 4.736, 22.613], [10.098, 5.052, 20.792], [2.494, 6.158, 16.928], [6.604, 8.836, 22.184], [10.095, 3.582, 22.184], [1.35, 9.979, 22.598], [3.138, 8.767, 13.791], [8.532, 8.283, 14.404], [4.338, 4.421, 15.751], [1.778, 1.69, 15.269], [1.948, 3.669, 15.451], [0.287, 1.18, 16.646], [3.298, 8.759, 17.029], [6.406, 6.262, 14.051], [4.138, 2.447, 12.445], [7.416, 9.92, 14.612]]}, "run_times": ["melt and quench of 2 cells with the learned potential PET-MAD, 64 runs (154 atoms): 2,725 to 5,747 s each on 4 vCPUs (AMD EPYC, Intel Xeon).", "r²SCAN relaxation in VASP, 128 runs (154 atoms): 889 to 4,118 s each on 16 vCPUs (AMD EPYC, Intel Xeon).", "HSE06 single point in VASP, 4 runs (154 atoms): 1,072 to 1,148 s each on 16 vCPUs (AMD EPYC, Intel Xeon)."]}